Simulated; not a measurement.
{"formula": "ThRe4Si2", "space_group": "Pnnm", "property": "orbital make-up of the electronic states", "method": {"name": "r²SCAN, with Löwdin's projections of the states", "program": "our DFT code", "known_error": "In our tests on 61 crystals, our DFT code and VASP agreed within 0.05 eV on a centre and 1 point on a share nine times in ten, but another choice of orbitals often changes a share by 10 to 60% of itself, and typically moves a centre by 0.1 eV, or by 0.3 for an early metal's d and 0.7 for a metal's p."}, "notes": ["Our DFT code projects the states on free atoms' orbitals, made orthogonal by Löwdin's method, and our own script averages over energy, so counts and shares are approximate.", "A shell's centre is the mean energy of the middle 80% of its filled states, over all its element's atoms, and its marks are the means around their 10% and 90% points. Its count includes its share of the bonds, so a formally empty shell has one too.", "Energies are from the Fermi level, and states are counted down to −12 eV, or −17 for Th 6d and Si 3p. A shell may have gaps between its marks, so its centre is a mean and needn't be a level. Weight in a distant band can pull a mark far out, and the centre too.", "Densities of states are of both spins, and are converged to about 5%, except beside narrow peaks and in dips. Those at the Fermi level are averaged over about 0.1 eV, so beside a steep edge they take in its tail.", "The rest of the states lies in shells that aren't named, such as most elements' outer s, or in no orbital, as between the atoms. Most metals' empty p shells aren't projected on, so their neighbours' counts and shares take in part of that weight.", "The d shell of Th is wide enough to take in part of the neighbours' states, so its weight in the filled states and at the Fermi level can be too high.", "The f shell of Th is empty in the free atom, so its count is mixed in from other states, and its weight in the filled states and at the Fermi level depends much on the projection.", "These states are calculated without spin–orbit coupling, which would split Re 5d, Th 5f and Th 6d."], "values": {"filled_shells": {"Th 6d": {"electrons_per_atom": 2.9, "centre_eV": -3.04, "lower_mark_eV": -7.8, "upper_mark_eV": -0.9}, "Th 5f": {"electrons_per_atom": 0.6, "centre_eV": -1.86, "lower_mark_eV": -5.2, "upper_mark_eV": -0.4}, "Re 5d": {"electrons_per_atom": 6.0, "centre_eV": -3.01, "lower_mark_eV": -5.8, "upper_mark_eV": -0.8}, "Si 3p": {"electrons_per_atom": 2.8, "centre_eV": -3.91, "lower_mark_eV": -6.6, "upper_mark_eV": -1.3}}, "states_at_the_fermi_level_per_eV_per_atom": 0.38, "mean_states_per_eV_per_atom_in_ranges_from_the_fermi_level": {"−1.5 to 0 eV": 0.73, "−0.3 to 0 eV": 0.42, "0 to 0.3 eV": 0.34, "0 to 1.5 eV": 0.43}, "shares_at_the_fermi_level_percent": {"Re 5d": 69, "Th 6d": 8, "Th 5f": 6, "Si 3p": 6, "the rest": 10}, "states_at_the_fermi_level_per_eV_per_atom_of_its_element": {"Th 6d": 0.21, "Th 5f": 0.17, "Re 5d": 0.46, "Si 3p": 0.079}}, "structure": {"cell": {"a": 7.202, "b": 15.64, "c": 4.167}, "sites": [["Th", "4g", 0.0885, 0.1174, 0], ["Re", "4g", 0.0683, 0.5802, 0], ["Re", "4g", 0.2384, 0.3205, 0], ["Re", "4g", 0.359, 0.9485, 0], ["Re", "4g", 0.5003, 0.2063, 0], ["Si", "4g", 0.193, 0.7267, 0], ["Si", "4g", 0.3253, 0.474, 0]], "relaxed_in": "r²SCAN", "starting_structure": "a measured one from the Crystallography Open Database"}, "ground_state": {"method": "r²SCAN", "program": "our DFT code", "energy_above_hull_meV_per_atom": 0, "magnetic_order": "none"}, "notes_on_the_results": {"notes": ["Within 1.5 eV of the Fermi level the density of states, per eV and atom and averaged over about 0.1 eV, is highest (1.14) at −1.40 eV. Within 1.5 eV of the Fermi level it is lowest (0.29) at +1.00 eV."]}, "run_times": {"this_property": ["Our DFT code, r²SCAN single point with density of states (28 atoms, 135 k-points, 720-point k-mesh for the density of states): 2.7 min on 16 vCPUs (Intel Xeon)."]}}